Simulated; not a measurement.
{"formula": "GdWO4Cl", "space_group": "C2/m", "property": "electronic permittivity and Born charges", "method": {"name": "HSE06 perturbation theory, with the ions held, on the structure from r²SCAN, in its magnetic order", "program": "dft", "known_error": "In our tests of HSE06 on 15 magnetic insulators, beside four in which it gave no value or didn't finish, the electronic permittivity was typically 6% from the measured one, and no crystal's mean error was much over 10%, except in two compounds of Eu, whose values were 20 and 51% too high."}, "notes": ["The indices and the reflectance, at normal incidence, hold well below the gap and above the vibrations, and the polarisability is by Clausius and Mossotti's relation. A single permittivity is a mean over directions, and the single index and the reflectance follow from the mean electronic permittivity. The principal indices are listed lowest first, and the birefringence is their spread.", "Tensors have x along a and y in the plane of a and b, and a Born tensor is that of the atom at its site's listed position, with a row for each direction of the field. An element's sites are numbered in the structure's order.", "The structure's stability wasn't tested in HSE06.", "The values leave out spin–orbit coupling.", "The remaining notes are on the crystal's structure and ground state.", "In a wide-gap oxide of Ti, V, Nb, Ta, Mo or W, the gap in r²SCAN is typically 0 to 15% below the measured edge of absorption, by our tests.", "r²SCAN can choose the wrong magnetic order, or give one to a crystal that really has none."], "caution": "The crystal's structure or ground state is in some doubt; see the notes after the results.", "values": {"electronic_permittivity": 3.26, "refractive_index": 1.81, "principal_refractive_indices": [1.748, 1.82, 1.846], "birefringence": 0.098, "reflectance_below_the_gap": 0.082, "electronic_polarisability_Å3_per_formula_unit": 12.9, "electronic_permittivity_tensor": [[3.39, 0, 0.04], [0, 3.06, 0], [0.04, 0, 3.33]], "born_charges_e": [{"site": "Gd", "mean": 4.49, "tensor": [[4.78, 0, 0.1], [0, 4.26, 0], [0.09, 0, 4.43]]}, {"site": "W", "mean": 4.46, "tensor": [[4.55, 0, 0.12], [0, 4.04, 0], [-0.04, 0, 4.79]]}, {"site": "O1", "mean": -1.87, "tensor": [[-0.75, 0, -0.29], [0, -0.69, 0], [-0.28, 0, -4.18]]}, {"site": "O2", "mean": -1.89, "tensor": [[-3.82, 0, -0.91], [0, -0.7, 0], [-0.72, 0, -1.16]]}, {"site": "O3", "mean": -2.0, "tensor": [[-1.56, 0.85, 0.59], [0.85, -3.09, -0.78], [0.63, -0.59, -1.34]]}, {"site": "Cl", "mean": -1.19, "tensor": [[-1.65, 0, -0.2], [0, -0.74, 0], [-0.3, 0, -1.19]]}]}, "structure": {"cell": {"a": 10.356, "b": 7.347, "c": 6.916, "beta": 107.36}, "sites": [["Gd", "4i", 0.2227, 0, 0.1154], ["W", "4i", 0.3632, 0, 0.7338], ["O", "4i", 0.2968, 0, 0.4686], ["O", "4i", 0.4582, 0, 0.1968], ["O", "8j", 0.1987, 0.3114, 0.155], ["Cl", "4i", 0.0106, 0, 0.764]], "relaxed_in": "r²SCAN", "starting_structure": "a calculated one from the Materials Project"}, "ground_state": {"method": "r²SCAN", "program": "dft", "energy_above_hull_meV_per_atom": 0, "magnetic_order": "antiferromagnetic", "kind_of_order_is_decided_in_this_method": false}, "notes_on_the_results": {"notes": ["The remaining notes are on the crystal's structure and ground state.", "The magnetic order is undecided, since the lowest states are too close to rank with confidence.", "The gap depends on the order: in r²SCAN and on the same k-points, another state, with a net moment of 7.0 μB per formula unit, has a gap that is 0.07 eV narrower."]}, "run_times": {"this_property": ["HSE06 single point (14 atoms, 12 k-points, spin-polarised): 28 s on 16 vCPUs (AMD EPYC).", "HSE06 DFPT permittivity and Born charges with their ground state (14 atoms, 12 k-points, further k-points of its own for the field's response, spin-polarised): 6.3 min on 16 vCPUs (AMD EPYC).", "Together these used 1.8 vCPU-hours."]}}